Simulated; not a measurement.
{"what": "the Si 2p and O 1s XPS lines at a defect", "defect": "a vacancy of Si", "passivant": "4 H", "place": "3.4 Å into the Si from interface 1, Si(001) under SiO₂", "stack": "SiO₂ on Si(001) (model 3)", "series": ["XPS lines: H at one Si vacancy (at Si85, a vacancy of Si) in a stack of SiO₂ on Si(001) (model 3), by the number of passivating atoms"], "model": "The clean cell has 208 atoms and is 10.9 × 10.9 Å in the plane. It repeats 18 Å of Si and 12 Å of amorphous SiO₂, with no vacuum. In the plane the Si has r²SCAN's lattice constant (a = 5.444 Å). The film is one small, fully bonded network of about 2.2 g/cm³, which stands in for the glass. The channel's atoms with one, two and three bonds to O number 2, 5 and 2 at interface 1, and 2, 5 and 0 at interface 2. The cell is one of 48 networks that were annealed by switching bonds under a model of springs, with six H atoms on chosen sorts of site. The learned potential PET-MAD relaxed the lowest, and r²SCAN chose among eight for a low energy, a clean gap, a small field in the channel and a usual density. The cell was aged until 47 anneals and pushes with PET-MAD proposed nothing that r²SCAN put 0.01 eV lower. r²SCAN then relaxed its atoms and its period. A real interface has many local structures, and this is only one. The disorder of so small a cell leaves a built-in field of about 0.5 V/nm in the film, in HSE06, which shifts its levels with depth.", "method": "XPS binding energies by ΔSCF in VASP 6.6.1, with plane waves to 420 eV and PAW potentials, in the screened hybrid HSE06, the meta-GGA r²SCAN and the GGA PBEsol, each self-consistent. A binding energy is the total energy with one core electron taken from one atom, less the ground state's, with the atoms held. The valence electrons relax about the hole. The hole is spherical and has no spin, and the other core electrons are frozen, so there are no multiplets, spin–orbit splittings, satellites or widths. The structures were relaxed beforehand in our DFT code's HSE06. The runs have the one k-point (¼, ¼, ¼). The electron leaves the cell, and the hole's periodic images are removed by this study's own solution of Komsa and Pasquarello's model, with the layers' calculated optical permittivities. That leaves a lone hole at its nearest interface, with the thick layer on each side going on for ever, and with any layer of under 8.5 Å between them as it is. No layer has free carriers. The defect has the lowest form that a search found near its site, from starts that were built by rule or proposed by learned potentials. It's named as it was built, and its bonds show what it became. Only a few of the added and near atoms have a hole. Most near ones were picked for a bond to an added atom or for the largest change of their potential in our DFT code, so they aren't typical. Each charge has the spin that a search for lower electronic states found in our DFT code, and keeps it with the hole. Of the charges that stayed at the defect, those given are up to three that HSE06 has lowest as the Fermi level crosses the gap of Si, with the one at its top, and the neutral one of a bare O vacancy. None under −4 was tried, and those over +4 only for some impurities and added protons. The defect's own images are removed by that model too, with static permittivities, and its cell is lined up with the clean stack at the far atoms. The PAW files are H, O and Si_GW. VASP's warning from BRMIX comes once, as a charged cell's run starts from neutral atoms' densities, and is harmless there. Where mixing didn't settle, a run went on by direct minimisation, and any error from FEXCP is that first try's.", "known_errors": "Against measurements, this study's HSE06 values (r²SCAN's at metals) were off on average by 0.32 eV (28.4%) in 55 shifts of atoms at interfaces or defects (with the right sign in 50 of the 51 of 0.3 eV or more), 0.33 eV (12.1%) in 16 shifts between layers (with the right sign in 16 of the 16 of 0.3 eV or more) and 0.42 eV (42% of a typical shift of 1 eV) in 38 lines counted from another element's or from a metal's Fermi level. Our marks are 25% with nine right signs in ten for each of the first two groups, and 0.5 eV for the third. By those, the first misses. Without GeO₂'s values, whose miss led us to change Ge's PAW file, the first group was 0.29 eV (26.6%) off, and the first misses. 49 more measured values have no calculated one. A measured peak's assignment to a bonding is itself often inferred, and some were measured on another shell, as Ga's and Ge's 3d. Of the shifts in the first two groups, Si's 36 were 0.20 eV (10.8%) off; O's 12 were 0.50 eV (32.1%) off. As a test of the frozen core, HSE06's shifts between gas molecules were set against all-electron ΔSCF in PySCF: Si 2p was, on average over 5 shifts, 0.26 eV (12%) too large; O 1s was, on average over 15 shifts, 0.02 eV (1%) off. In r²SCAN, a cell of twice the area moved six shifts in three clean stacks by up to 0.04 eV (4% of a shift of 1 eV), and a 4 × 4 mesh of k-points by up to 0.01. A shift between two layers includes this model's interface dipole. Its error can only be judged from the band offsets, which have the functional's own error too. In our DFT code's HSE06 its barrier for holes from Si into amorphous SiO₂, as a mean over its interfaces, is 0.69 eV (15%) under the median of 4 laboratories' measurements. Over this study's defects the size checks average 0.02, 0.03 and 0.07 eV at charges 0, ±1 and ±2 (about 9, 3 and 6% of the initial-state changes), though far-reaching forms have none. At ±3 and ±4, where few have one, the correction for the defect's images averages 0.4 eV (25%). No higher charge has one, so those are the least sure. ", "conventions": "A shift is positive where the binding energy is higher, and counts from a layer's mean line in the clean stack: Si 2p from that of the Si and O 1s from that of the amorphous SiO₂. A mean line is that of the layer's regular inner atoms, with their mean initial state and the mean screening of up to three of them. A shift's initial-state part is that of the core's Kohn–Sham level in the ground state, and its final-state part is the rest, which comes from how the hole is screened. Each binding energy is calculated as a difference from the same line in a gas, and put on an absolute scale by the measured Si 2p at 107.3 eV in SiH₄ (as given in Ozaki, arXiv:1607.05544, 2016) and O 1s at 539.9 eV in H₂O (as given in Huang, J. Chem. Theory Comput., 20, 7990, 2024). A shift uses no measured value. The valence edge of Si is its bulk's, at the layer's middle in the clean stack, in each functional's own bands, and a crystal's includes spin–orbit coupling. Its distance from this cell's last filled level is our DFT code's, with r²SCAN's for PBEsol. A measurement from the Fermi level is higher by that level's height over the edge. An IAO charge is an atom's charge in our DFT code's intrinsic atomic orbitals, in HSE06, without the hole. Atoms keep their numbers in the clean stack. A depth counts from the plane that divides two layers, which an interface's own atoms can lie on either side of. Both interfaces are Si(001) under SiO₂. Added atoms follow the last. A change is an atom's binding energy with the defect, less its own in the clean stack. Places in Å count from the defect's centre, with z across the layers.", "mean_lines_of_the_clean_stack": [{"line": "Si 2p", "layer": "Si", "inner_atoms": 72, "of_which_a_hole_counts_in_the_mean": 1, "shift_eV": "the zero", "Si 2p binding energy from the valence edge of Si, eV": {"HSE06": 99.15, "r²SCAN": 99.28, "PBEsol": 99.6}, "standard_deviation_of_their_initial_state_shifts_in_PBEsol_eV": 0.08, "slope_of_the_layer's_initial_state_shifts_along_z_in_PBEsol_eV_per_nm": -0.02, "part of the line that is screening by the other layers, in the continuum model, eV": 0.02}, {"line": "Si 2p", "layer": "amorphous SiO₂", "inner_atoms": 17, "of_which_a_hole_counts_in_the_mean": 3, "shift_eV": {"HSE06": 4.18, "r²SCAN": 4.29, "PBEsol": 3.9}, "Si 2p binding energy from the valence edge of Si, eV": {"HSE06": 103.33, "r²SCAN": 103.57, "PBEsol": 103.5}, "standard_deviation_of_their_initial_state_shifts_in_PBEsol_eV": 0.23, "slope_of_the_layer's_initial_state_shifts_along_z_in_PBEsol_eV_per_nm": 0.71, "part of the line that is screening by the other layers, in the continuum model, eV": -0.23}, {"line": "O 1s", "layer": "amorphous SiO₂", "inner_atoms": 27, "of_which_a_hole_counts_in_the_mean": 3, "shift_eV": "the zero", "O 1s binding energy from the valence edge of Si, eV": {"HSE06": 532.31, "r²SCAN": 532.62, "PBEsol": 532.79}, "standard_deviation_of_their_initial_state_shifts_in_PBEsol_eV": 0.16, "slope_of_the_layer's_initial_state_shifts_along_z_in_PBEsol_eV_per_nm": 0.71, "part of the line that is screening by the other layers, in the continuum model, eV": -0.23}], "the_same_atoms_in_the_clean_stack": [{"atom": "Si80", "place": "4.9 Å into the Si from interface 1", "bonds_angstrom": {"Si85": 2.35, "Si88": 2.359, "Si70": 2.362, "Si71": 2.368}, "iao_charge": 0.01, "Si 2p shift, eV": {"HSE06": 0.07, "r²SCAN": 0.06, "PBEsol": 0.06}, "parts_of_PBEsol's_shift_eV": {"initial_state": 0.05, "final_state": 0.01}}, {"atom": "Si94", "place": "2.3 Å into the Si from interface 1", "bonds_angstrom": {"Si86": 2.338, "Si102": 2.343, "Si101": 2.345, "Si85": 2.363}, "iao_charge": -0.12, "Si 2p shift, eV": {"HSE06": -0.14, "r²SCAN": -0.14, "PBEsol": -0.14}, "parts_of_PBEsol's_shift_eV": {"initial_state": -0.24, "final_state": 0.1}}, {"atom": "O203", "place": "0.4 Å into the amorphous SiO₂ from interface 1", "bonds_angstrom": {"Si123": 1.608, "Si98": 1.626}, "bond_angles_degrees": [154], "iao_charge": -0.91, "O 1s shift, eV": {"HSE06": -1.0, "r²SCAN": -0.99, "PBEsol": -0.99}, "parts_of_PBEsol's_shift_eV": {"initial_state": -0.1, "final_state": -0.89}}], "with_the_defect": [{"charge": "0", "net_spin_moment_mu_B": 0, "Fermi levels at which our DFT code's HSE06 has it lowest of the charges that stayed at the defect, in eV over the valence edge of Si where that layer comes nearest, in a gap of 1.13 eV": [0.0, 1.13], "place": "3.4 Å into the Si from interface 1", "new_bonds_angstrom": {"Si77–H212": 1.48, "Si80–H209": 1.47, "Si94–H210": 1.47, "Si95–H211": 1.48}, "atoms_with_a_hole": [{"atom": "Si80", "which": "bonded to the added H", "place": "5.0 Å into the Si from interface 1", "bonds_angstrom": {"H209": 1.475, "Si70": 2.343, "Si88": 2.345, "Si71": 2.351}, "iao_charge": 0.1, "Si 2p shift, eV": {"HSE06": -0.05, "r²SCAN": -0.04, "PBEsol": -0.07}, "parts_of_PBEsol's_shift_eV": {"initial_state": -0.24, "final_state": 0.17}, "change_eV": {"HSE06": -0.11, "r²SCAN": -0.1, "PBEsol": -0.13}, "parts_of_PBEsol's_change_eV": {"initial_state": -0.29, "final_state": 0.16}}, {"atom": "Si94", "which": "bonded to the added H", "place": "2.1 Å into the Si from interface 1", "bonds_angstrom": {"H210": 1.473, "Si86": 2.317, "Si101": 2.318, "Si102": 2.327}, "iao_charge": 0.0, "Si 2p shift, eV": {"HSE06": -0.19, "r²SCAN": -0.17, "PBEsol": -0.2}, "parts_of_PBEsol's_shift_eV": {"initial_state": -0.54, "final_state": 0.34}, "change_eV": {"HSE06": -0.05, "r²SCAN": -0.03, "PBEsol": -0.06}, "parts_of_PBEsol's_change_eV": {"initial_state": -0.29, "final_state": 0.23}}, {"atom": "O203", "which": "4.2 Å from the defect's centre", "place": "0.3 Å into the amorphous SiO₂ from interface 1", "bonds_angstrom": {"Si123": 1.607, "Si98": 1.625}, "bond_angles_degrees": [155], "iao_charge": -0.91, "O 1s shift, eV": {"HSE06": -0.97, "r²SCAN": -0.96, "PBEsol": -0.95}, "parts_of_PBEsol's_shift_eV": {"initial_state": -0.11, "final_state": -0.84}, "change_eV": {"HSE06": 0.03, "r²SCAN": 0.03, "PBEsol": 0.04}, "parts_of_PBEsol's_change_eV": {"initial_state": -0.01, "final_state": 0.05}}], "near_atoms_angstrom": {"H209": [0.51, 0.38, -0.88], "H210": [0.58, -0.64, 0.78], "H212": [-0.76, -0.72, -0.62], "H211": [-0.29, 1.01, 0.75], "Si80": [1.4, 1.32, -1.59], "Si94": [1.53, -1.65, 1.29], "Si95": [-1.33, 1.81, 1.43], "Si77": [-1.56, -1.58, -1.53], "Si88": [2.64, 2.57, -0.04], "Si98": [-2.78, 0.43, 2.49], "Si84": [-2.75, 2.75, -0.18], "Si86": [2.62, -2.88, -0.34], "Si71": [-0.04, 2.65, -2.89], "Si70": [2.72, -0.1, -2.9], "Si66": [-2.79, -0.12, -2.88], "Si82": [-2.83, -2.86, -0.03], "Si69": [-0.12, -2.84, -2.89], "Si101": [0.29, -3.1, 2.61], "Si102": [3.21, -0.56, 2.49], "O203": [-1.98, -0.23, 3.74], "Si103": [-0.1, 3.07, 2.99], "Si90": [-3.91, -1.24, 1.34], "Si96": [1.25, 3.98, 1.27], "O171": [-0.23, -2.21, 3.88], "H109": [2.79, -0.16, 3.85]}, "PBEsol's initial-state changes of the near atoms' lines, with no hole, eV": {"Si80 2p": -0.29, "Si94 2p": -0.29, "Si95 2p": -0.34, "Si77 2p": -0.36, "Si88 2p": 0.0, "Si98 2p": 0.0, "Si84 2p": -0.03, "Si86 2p": -0.03, "Si71 2p": -0.04, "Si70 2p": -0.07, "Si66 2p": -0.04, "Si82 2p": -0.1, "Si69 2p": -0.07, "Si101 2p": -0.04, "Si102 2p": -0.07, "O203 1s": -0.01, "Si103 2p": -0.15, "Si90 2p": 0.02, "Si96 2p": 0.03, "O171 1s": 0.01}}], "agreement_of_the_functionals_on_the_changes": {"margin": 0.1, "all methods": {"on_each_atom's_sign": {"agree": 0, "disagree": 0, "too_close_to_tell": 3}, "on_each_pair's_order": {"agree": 1, "disagree": 0, "too_close_to_tell": 2}}, "r²SCAN against HSE06": {"on_each_atom's_sign": {"agree": 0, "disagree": 0, "too_close_to_tell": 3}, "on_each_pair's_order": {"agree": 1, "disagree": 0, "too_close_to_tell": 2}, "mean_difference": 0.01, "mean_absolute_difference_as_percent_of_the_mean_size": null, "mean_absolute_difference_in_changes_between_atoms_as_percent_of_their_mean_size": null}, "PBEsol against HSE06": {"on_each_atom's_sign": {"agree": 1, "disagree": 0, "too_close_to_tell": 2}, "on_each_pair's_order": {"agree": 1, "disagree": 0, "too_close_to_tell": 2}, "mean_difference": -0.00667, "mean_absolute_difference_as_percent_of_the_mean_size": null, "mean_absolute_difference_in_changes_between_atoms_as_percent_of_their_mean_size": null}}, "median minutes for one hole on 32 CPUs, with each functional starting from the last one's orbitals": {"PBEsol": 2.3, "r²SCAN": 3.1, "HSE06": 11.0}, "run_times": ["single points of the ground state in VASP, in PBEsol, then r²SCAN, then HSE06, 2 runs (208 to 211 atoms): 1,495 to 1,774 s each on 32 vCPUs (AMD EPYC).", "single points with a core hole in VASP, in PBEsol, then r²SCAN, then HSE06, 13 runs (208 to 211 atoms): 779 to 1,299 s each on 32 vCPUs (AMD EPYC, Intel Xeon)."]}